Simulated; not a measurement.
{"formula": "Ni8SiAs2", "space_group": "C2/m", "property": "orbital make-up of the electronic states", "method": {"name": "r²SCAN, with Löwdin's projections of the states", "program": "our DFT code", "known_error": "In our tests on 61 crystals, our DFT code and VASP agreed within 0.05 eV on a centre and 1 point on a share nine times in ten, but another choice of orbitals often changes a share by 10 to 60% of itself, and typically moves a centre by 0.1 eV, or by 0.3 for an early metal's d and 0.7 for a metal's p."}, "notes": ["Our DFT code projects the states on free atoms' orbitals, made orthogonal by Löwdin's method, and our own script averages over energy, so counts and shares are approximate.", "A shell's centre is the mean energy of the middle 80% of its filled states, over all its element's atoms, and its marks are the means around their 10% and 90% points. Its count includes its share of the bonds, so a formally empty shell has one too.", "Energies are from the Fermi level, and states are counted down to −12 eV, or −17 for Si 3p, As 4s and As 4p. A shell may have gaps between its marks, so its centre is a mean and needn't be a level. Weight in a distant band can pull a mark far out, and the centre too.", "Densities of states are of both spins, and are converged to about 5%, except beside narrow peaks and in dips. Those at the Fermi level are averaged over about 0.1 eV, so beside a steep edge they take in its tail.", "The rest of the states lies in shells that aren't named, such as most elements' outer s, or in no orbital, as between the atoms. Most metals' empty p shells aren't projected on, so their neighbours' counts and shares take in part of that weight."], "structure": {"cell": {"a": 12.734, "b": 3.75, "c": 5.793, "beta": 114.87}, "sites": [["Ni", "4i", 0.0878, 0, 0.4426], ["Ni", "4i", 0.1695, 0, 0.9353], ["Ni", "4i", 0.3184, 0, 0.73], ["Ni", "4i", 0.4709, 0, 0.1951], ["Si", "2a", 0, 0, 0], ["As", "4i", 0.3222, 0, 0.3285]], "relaxed_in": "r²SCAN", "starting_structure": "a calculated one from the Alexandria database"}, "values": {"filled_shells": {"Ni 3d": {"electrons_per_atom": 8.9, "centre_eV": -1.96, "lower_mark_eV": -4.0, "upper_mark_eV": -0.6}, "Si 3p": {"electrons_per_atom": 3.2, "centre_eV": -4.78, "lower_mark_eV": -7.0, "upper_mark_eV": -1.9}, "As 4s": {"electrons_per_atom": 1.6, "centre_eV": -12.85, "lower_mark_eV": -13.8, "upper_mark_eV": -7.4}, "As 4p": {"electrons_per_atom": 3.8, "centre_eV": -5.5, "lower_mark_eV": -7.3, "upper_mark_eV": -2.3}}, "states_at_the_fermi_level_per_eV_per_atom": 0.56, "mean_states_per_eV_per_atom_in_ranges_from_the_fermi_level": {"−1.5 to 0 eV": 1.76, "−0.3 to 0 eV": 0.69, "0 to 0.3 eV": 0.41, "0 to 1.5 eV": 0.38}, "shares_at_the_fermi_level_percent": {"Ni 3d": 75, "As 4p": 11, "Si 3p": 4, "As 4s": 1, "the rest": 9}, "states_at_the_fermi_level_per_eV_per_atom_of_its_element": {"Ni 3d": 0.58, "Si 3p": 0.25, "As 4s": 0.035, "As 4p": 0.32}}, "ground_state": {"method": "r²SCAN", "program": "our DFT code", "energy_above_hull_meV_per_atom": 36, "magnetic_order": "none"}, "notes_on_the_results": {"notes": ["Within 1.5 eV of the Fermi level the density of states, per eV and atom and averaged over about 0.1 eV, is highest (2.71) at −1.05 eV. Within 1.5 eV of the Fermi level it is lowest (0.32) at the upper end of that range."]}, "run_times": {"this_property": ["Our DFT code, r²SCAN single point with density of states (11 atoms, 700 k-points, 4,212-point k-mesh for the density of states): 83 s on 16 vCPUs (AMD EPYC)."]}}